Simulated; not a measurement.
{"formula": "YPd14Au", "space_group": "P4/mmm", "property": "optical response and colour of a metal", "method": {"name": "r²SCAN", "program": "dft", "known_error": "In our tests on 21 metals, its reflectance near 633 nm missed the measured one by 4 percentage points in the median, but by 19 to 28 in copper, TiN and AuAl₂, and in an earlier test by 38 in VN."}, "notes": ["The spectrum is that of independent particles, without local fields or spin–orbit coupling. The free electrons' damping isn't calculated, but taken as 0.1 eV. The transitions between bands are smeared by 0.1 eV, and their lifetimes, which would smooth peaks and dips, are left out.", "A reflectance is a flat surface's at normal incidence, and the colour is that of its mirror reflection in daylight. They and ε are means over polarisations. The film is free-standing and has that mean ε, and the sunlight is AM1.5G. The sphere is far smaller than the wavelength, and a value for a range is a mean over photon energy.", "The lowest plasmon is taken as the first energy at which ε₁ rises through zero with an ε₂ under 2, or under 5 if that zero is sharp."], "values": {"unscreened_plasma_energy_of_free_electrons_eV": 4.4, "least_unscreened_plasma_energy_over_polarisations_eV": 3.91, "polarisation_of_plasmon_and_onset": "across c", "lowest_plasmon_eV": null, "interband_onset_eV": null, "reflectance_percent": {"450 nm": 58, "550 nm": 63, "633 nm": 67, "650 nm": 69}, "permittivity_at_633_nm": {"ε1": -12, "ε2": 17}, "interband_ε2": {"0.5 eV": 96, "0.75 eV": 65, "1 eV": 46, "1.25 eV": 37, "1.5 eV": 30, "2 eV": 17, "3 eV": 10, "5 eV": 5.7}, "plasmonic_quality_−ε1/ε2_at_633_nm": 0.68, "colour_CIELAB": {"L*": 84, "a*": 0, "b*": 5, "C*": 5}, "sunlight_absorbed_by_an_opaque_piece_percent": 30, "daylight_through_a_10_nm_film_percent": 25, "width_of_hyperbolic_range_eV": 0.0, "absorption_of_a_small_sphere_in_water_um2_per_um3": {"400 to 700 nm": 19, "700 to 1350 nm": 3.5}, "mean_interband_ε2_from_800_to_2500_nm": 51}, "structure": {"cell": {"a": 5.589, "c": 8.002}, "sites": [["Y", "1a", 0, 0, 0], ["Pd", "1b", 0, 0, 0.5], ["Pd", "1d", 0.5, 0.5, 0.5], ["Pd", "2e", 0, 0.5, 0.5], ["Pd", "2f", 0, 0.5, 0], ["Pd", "8r", 0.2513, 0.2513, 0.256], ["Au", "1c", 0.5, 0.5, 0]], "relaxed_in": "r²SCAN", "starting_structure": "a calculated one from the Alexandria database"}, "ground_state": {"method": "r²SCAN", "program": "dft", "energy_above_hull_meV_per_atom": 13, "magnetic_order": "none"}, "notes_on_the_results": {"notes": ["The free electrons' plasma energy is 4.40 eV (4.6 across c and 3.9 along c). The plasmon is given for light polarised across c, where the crystal conducts best. That polarisation's ε₁ first rises through zero at 8.29 eV, but with an ε₂ of 2.2 that is too damped to count as a plasmon. With such a loss a zero counts only if its width is under a fifth of its energy, and this one's width is 3.21 eV. That polarisation has no plasmon up to 24 eV.", "For light polarised across c, the ε₂ of the transitions between bands is already over 1 at 0.3 eV, the lowest energy that is looked at, so no onset is given.", "At 633 nm, depending on the polarisation, it reflects 68% across c and 65% along c, a contrast of 3 points.", "The absorption of a small sphere of it in water has no strong, clear peak between 0.5 and 5 eV, but rises to 89 μm² per μm³ by 5 eV. The sphere's plasmon needs ε₁ near −3.5 and a small ε₂."]}, "run_times": {"this_property": ["r²SCAN single point with independent-particle optics (16 atoms, 256 k-points, 294 bands, k·p interpolation between the k-points): 5.0 min on 4 vCPUs (AMD EPYC)."]}}